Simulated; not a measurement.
{"film": "amorphous In–Zn oxide (In:Zn = 2:1)", "defect": "one added H", "method": "Plane-wave PAW DFT in VASP 6.6.1, with the potentials In_d, Ga_d_GW, Zn, O and H, at 450 eV, in a periodic amorphous cell of about 72 metal atoms, made self-consistent at the one k-point (¼, ¼, ¼). Each run begins with a rough one in PBEsol, which in a charged cell gives a BRMIX warning, as it starts from neutral atoms. Every run is a single point at a structure that r²SCAN relaxed in our DFT code, in a cell that a learned potential had quenched. A defect's structure is a minimum from a search about one site. It needn't be the lowest there, nor its charge the stable one. The cell has one defect for about 100 O, and a uniform background cancels any charge. Its O are matched to the perfect film's by the least movement, which also names any vacant site, and a distance from the defect is from the nearest of that site and its H. r²SCAN and LAK are meta-GGAs, and HSE06 is a screened hybrid. A quadrupole coupling, as NMR sees it, is C_Q = eQV_zz/h, where V_zz is the largest principal value in size of the electric field gradient at the nucleus, with the atoms at rest and no spin. η is that tensor's asymmetry, from 0 to 1, and near 1 the sign of C_Q means little. Q is 2.85783 for ²H, −25.58 for ¹⁷O, 772 for ¹¹⁵In, 107 for ⁷¹Ga and 122 for ⁶⁷Zn, in mb (Pyykkö, Mol. Phys. 116, 1328, 2018), the last good to 8%. The cores are frozen, so their polarisation is left out. The atoms described are any H, any hydroxyl's O, the nearest metal to any H on metal and, where electrons are trapped, the nearby metal or pair of metals whose spheres gain most s electrons in r²SCAN. Beside an H, those must also match the metals that hold the electrons in our DFT code. If that leaves no O or no metal, the most changed one is added, which is that within 4 Å whose 1s level the defect moves most, up or down. In, Ga and Zn count as bonded to O within 2.65, 2.35 and 2.5 Å, and to H within 2.45, 2.2 and 2.25, and H to O within 1.3.", "film's_making": "The film is modelled by 8 cubic, periodic and stoichiometric cells of 168 atoms, with no surface and no hydrogen of their own. A learned potential cooled each from a melt, at 30 K/ps from 1,900 to 700 K, at no pressure. Most compositions were cooled more slowly, but those like this one then tend to crystallise. r²SCAN relaxed the cells to zero pressure, though a cube keeps a shear stress of about 1 GPa, and aged them: it put a vacancy (neutral, and +2) or a proton at each O, or a hydride beside each metal atom, relaxed, undid that and relaxed again, and kept any form that was over 0.04 eV lower with no O–O or metal–metal bond. A wider search can still find lower ones. A sputtered or ALD film isn't made so, and its structure may differ.", "known_errors": "Against PySCF's r²SCAN with all electrons in 11 small molecules, the gradients at In, Ga and Zn were on average 10 to 12% too small with the usual potentials, and 2 to 4% with semicore ones, which free the next s and p shells. With either they were about 4% too small at O, and 3% too large at H. In four cells of amorphous InGaZnO₄, semicore potentials raised In's by 10%, Ga's by 9% and Zn's by 4%. No value here is corrected for that. In five defects' cells with the usual potentials, a cutoff of 600 eV or four k-points moved an element's in r²SCAN by under 1% on average. No larger cell was tried, and no second code has repeated a film.", "lab_check": "Against seven measured couplings of Zn, Ga and O in crystalline oxides and hydroxides, r²SCAN's median miss was 20%, which misses our bar of 15%, LAK's 20% and HSE06's 18%. r²SCAN's were 20 to 26% too small at three Ga, 43% at the one Zn, and up to 17% too large at three O. With semicore potentials, which we tried afterwards, its median miss was 18%. We found none at In or H, or in a film.", "series": "Quadrupole couplings: added H atoms in amorphous In–Zn oxide (In:Zn = 2:1)", "cell": {"name": "cell 5, site 141", "atoms_with_no_defect": "In48 Zn24 O96", "side_Å": 12.98, "film's_density_g/cm³": 6.48}, "charge": "−1", "hydrogen_is": "H on metal", "atoms_within_4_Å_of_the_defect_or_described_below,_by_their_numbers_in_this_cell,_xyz_in_Å": "H 168: 0.00 0.00 0.00; Zn 51: 1.04 1.18 -0.46; Zn 67: -1.72 -1.61 0.24; O 79: -0.75 2.21 -1.35; In 44: -2.37 1.22 -0.48; O 145: -2.54 -0.01 1.26; O 161: 2.23 0.09 -1.82; O 141: -0.75 -2.27 1.73; O 164: -2.55 -0.77 -1.28; O 143: 2.67 1.09 0.93; O 146: 0.08 1.05 2.84; O 154: 1.98 -2.39 -0.10; In 9: 2.95 -0.95 1.10; O 114: -0.43 -2.17 -2.50; In 24: 1.65 -1.95 -2.27; In 45: -0.05 -0.96 3.32; O 72: -2.01 2.76 0.96; Zn 54: 0.67 -3.37 0.91; O 112: 1.51 3.23 -0.25; Zn 63: 1.92 1.57 2.77; In 42: -2.04 1.51 2.71; O 119: 1.90 -1.54 2.80; In 47: -1.90 -0.86 -3.36", "about_this_form": ["This form came from a search for H on metal, which usually isn't the lowest at this charge: in r²SCAN a hydroxyl beside a metal–metal bond is often lower."], "nuclei": [{"nucleus": "²H of atom 168", "is": "an H on metal", "neighbours_(and_how_many_O_each_metal_has)": "Zn at 1.64 Å (4 O); nearest O at 2.69 and 2.83 Å", "C_Q_MHz": {"r²SCAN": 0.053, "LAK": 0.055, "HSE06": 0.055}, "η": {"r²SCAN": 0.14, "LAK": 0.15, "HSE06": 0.13}}, {"nucleus": "¹⁷O of atom 143", "is": "the most changed O within 4 Å", "neighbours_(and_how_many_O_each_metal_has)": "Zn at 2.04 Å (4 O), In at 2.07 Å (5 O), In at 2.11 Å (5 O), Zn at 2.15 Å (4 O)", "from_the_defect_Å": 3.03, "in_the_perfect_film": "Zn at 2.06 Å (4 O), In at 2.08 Å (5 O), Zn at 2.13 Å (4 O), In at 2.16 Å (5 O)", "moved_from_there_Å": 0.17, "in_the_perfect_film_in_r²SCAN": {"C_Q_MHz": -1.79, "η": 0.57}, "C_Q_MHz": {"r²SCAN": 3.02, "LAK": 2.86, "HSE06": 3.22}, "η": {"r²SCAN": 0.73, "LAK": 0.72, "HSE06": 0.74}}, {"nucleus": "⁶⁷Zn of atom 51", "is": "the nearest metal to an H on metal", "neighbours": "O at 2.11, 2.12, 2.15 and 2.25 Å; H at 1.64 Å; nearest metal Zn at 3.14 Å", "from_the_defect_Å": 1.64, "in_the_perfect_film": "O at 1.91, 2.01, 2.06 and 2.06 Å; nearest metal Zn at 2.93 Å", "moved_from_there_Å": 0.35, "in_the_perfect_film_in_r²SCAN": {"C_Q_MHz": 40.3, "η": 0.43}, "C_Q_MHz": {"r²SCAN": -19.7, "LAK": -20.4, "HSE06": -20.9}, "η": {"r²SCAN": 0.72, "LAK": 0.71, "HSE06": 0.67}}], "other_atoms_within_4_Å": {"columns": "the atom (and its neighbours), its distance from the defect in Å, C_Q in MHz in the perfect film in r²SCAN, the same here in r²SCAN, LAK and HSE06, and η here in r²SCAN", "rows": ["Zn 67 (4 O) 2.37 43.8 38.0 38.7 38.3 0.93", "O 79 (In3Zn) 2.69 2.08 -1.70 -1.58 -1.85 0.07", "In 44 (5 O) 2.71 211 223 220 233 0.92", "O 145 (In3Zn) 2.83 3.51 3.47 3.29 3.65 0.37", "O 161 (In2Zn2, was InZn2) 2.88 3.94 0.84 0.81 0.95 0.72", "O 141 (In2Zn2) 2.95 1.80 -2.15 -2.09 -2.22 0.80", "O 164 (In3Zn) 2.96 0.85 0.68 0.73 0.67 0.54", "O 146 (In2Zn) 3.03 5.04 5.08 4.74 5.32 0.42", "O 154 (In3Zn) 3.11 2.65 2.78 2.61 2.88 0.21", "In 9 (5 O) 3.29 124 202 200 210 0.13", "O 114 (In3, was In3Zn) 3.33 2.71 -3.62 3.37 -3.87 0.94", "In 24 (6 O) 3.42 143 -192 -190 -203 0.85", "In 45 (6 O, was 5 O) 3.46 -212 -204 -201 -216 0.87", "O 72 (In3Zn) 3.55 1.60 -1.48 -1.43 -1.54 0.94", "Zn 54 (4 O) 3.55 20.3 20.0 20.5 -20.4 0.97", "O 112 (In2Zn2) 3.57 -2.11 -1.67 -1.65 -1.64 0.51", "Zn 63 (4 O) 3.72 -20.6 -18.2 -18.5 -18.9 0.51", "In 42 (6 O) 3.72 -200 -165 -164 -172 0.49", "O 119 (In3) 3.72 3.49 4.06 3.81 4.27 0.39", "In 47 (5 O) 3.96 -249 -230 -227 -244 0.67"]}, "run_times": ["r²SCAN ground state, with core levels and field gradients, in VASP, 2 runs (168 to 169 atoms): 773 to 785 s each on 16 vCPUs (AMD EPYC).", "LAK ground state, with core levels and field gradients, in VASP (169 atoms): 554 s on 16 vCPUs (Intel Xeon).", "HSE06 ground state, with core levels and field gradients, in VASP (169 atoms): 2,710 s on 16 vCPUs (AMD EPYC)."]}